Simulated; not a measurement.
{"material": "amorphous Si₇₂Zr₂₃P₅ oxide", "nominal_atomic_percent": {"O": 66.94, "P": 1.65, "Si": 23.8, "Zr": 7.6}, "how_its_cells_were_made": "The learned potential PET-MAD-S 1.6 cooled 6 melts of about 101 atoms (starting temperature 3800 to 4500 K) at 85 to 98 K/ps, with its pressure corrected to DFT's, to 45% of their starting temperature, and then to 300 K in a few ps. VASP, in r²SCAN+rVV10 without spin, then relaxed each glass's atoms and volume at 0 K. Springs kept the hot anions from pairing. So fast a quench leaves more disorder than a real glass has, and the composition may really crystallise or unmix.", "cell": "Number 1 of 6. One cell's values scatter about the glass's.", "atoms_in_the_cell": {"O": 67, "P": 2, "Si": 24, "Zr": 7}, "structure": {"method": "A learned potential's quench, last relaxed in r²SCAN+rVV10 by our DFT code.", "cubic_cell_side_angstrom": 11.293, "positions_angstrom": {"O": [[6.72, 6.56, 6.7], [3.28, 3.2, 7.89], [6.85, 8.34, 4.8], [8.22, 4.05, 8.4], [2.97, 5.52, 3.8], [6.62, 5.09, 2.2], [4.1, 7.0, 6.05], [3.77, 8.25, 3.35], [10.08, 10.44, 7.18], [10.27, 4.51, 10.0], [7.21, 0.08, 5.58], [8.2, 3.6, 0.72], [5.6, 3.58, 8.91], [11.08, 2.08, 10.75], [9.01, 1.08, 0.64], [6.63, 5.44, 10.83], [6.53, 1.64, 1.22], [4.56, 10.23, 5.02], [8.4, 8.47, 7.01], [8.5, 6.32, 0.7], [1.6, 9.24, 9.08], [5.17, 0.08, 7.19], [7.0, 8.13, 10.51], [5.3, 1.97, 5.43], [5.0, 3.4, 3.34], [3.52, 9.58, 7.3], [11.23, 9.06, 2.2], [2.25, 9.79, 1.02], [11.26, 10.86, 0.33], [6.2, 8.41, 1.8], [2.84, 3.14, 4.94], [6.8, 10.47, 0.37], [0.34, 1.7, 5.61], [1.1, 6.62, 8.96], [0.17, 4.03, 1.15], [3.51, 1.15, 3.62], [5.71, 5.68, 4.49], [0.45, 8.22, 11.1], [9.13, 10.13, 4.14], [2.86, 0.38, 6.29], [1.08, 10.32, 4.43], [7.41, 2.09, 10.03], [6.78, 10.99, 3.05], [7.01, 1.95, 7.43], [3.29, 11.27, 10.37], [7.46, 3.74, 4.32], [9.72, 0.13, 9.6], [8.7, 1.45, 4.02], [10.16, 5.65, 7.48], [9.82, 1.71, 7.51], [1.6, 5.4, 6.0], [10.85, 8.16, 6.24], [1.5, 3.99, 10.16], [10.43, 8.42, 8.85], [5.06, 4.55, 6.71], [0.73, 0.54, 8.38], [0.4, 3.57, 7.49], [0.7, 1.95, 2.84], [0.64, 4.35, 3.86], [3.8, 5.41, 8.7], [4.58, 11.01, 1.55], [4.58, 9.1, 11.11], [0.64, 7.28, 4.29], [8.6, 6.46, 9.3], [8.92, 6.69, 5.07], [9.75, 3.51, 5.58], [9.74, 3.53, 2.97]], "P": [[4.02, 10.66, 6.35], [4.42, 4.17, 8.09]], "Si": [[10.78, 2.64, 6.58], [0.59, 8.05, 9.49], [9.92, 8.85, 7.39], [8.9, 3.04, 4.25], [7.69, 6.69, 10.58], [6.21, 1.06, 6.38], [7.8, 2.1, 0.3], [6.17, 0.11, 1.53], [0.65, 9.47, 0.82], [2.05, 4.53, 4.67], [8.03, 11.29, 4.2], [9.37, 5.13, 8.8], [4.21, 2.39, 4.32], [7.75, 7.51, 5.87], [3.62, 10.31, 0.34], [0.1, 3.66, 10.86], [7.5, 5.03, 0.88], [10.43, 0.37, 8.17], [6.2, 4.45, 3.6], [7.11, 2.94, 8.7], [5.36, 6.02, 6.03], [10.3, 0.69, 11.01], [0.03, 3.4, 2.64], [6.14, 8.97, 0.29]], "Zr": [[10.91, 9.12, 4.11], [2.71, 7.27, 4.61], [5.54, 9.04, 3.55], [1.74, 4.79, 8.4], [2.42, 10.89, 8.61], [1.63, 0.93, 4.36], [10.75, 6.13, 5.66]]}}, "density": {"method": "The volume that VASP's r²SCAN+rVV10 gave after the learned potential's quench.", "known_error": "It was 4% from the measured density (root mean square) in 45 oxide glasses and dense films.", "g_per_cm3": 2.82}, "thermal_conductivity": {"method": "Calculated by the harmonic theory of Allen and Feldman, in r²SCAN+rVV10 without spin, by our plane-wave PAW DFT code. That relaxed the cell's atoms again at its volume, to 0.003 eV/Å, and found its force constants by perturbation theory, at 500 eV and Γ. They were interpolated to 4×4×4 wavevectors, with the long-ranged forces of the Born charges. A mode's diffusivity sums its couplings to the others by the heat flux, and we gave that sum's delta function a Gaussian's standard deviation of 1.4 meV, which is four spacings of the lower half of the modes. The modes have Bose–Einstein statistics, and the structure is frozen at every temperature. Anharmonicity, the long free paths of sound waves, any electrons' heat and a film's interfaces are left out.", "known_error": "It usually reads low, and it failed its check on films. For about 55 bulk oxide glasses at room temperature, it gave a median 0.8 of the measured value, and 0.65 to 1.1 for eight in ten. About a quarter of those were measured as diffusivities, which we multiplied by our own heat capacities. For 19 oxide and nitride films the median was 0.8 too, but that range was 0.5 to 1.6, and it predicted the changes between one laboratory's films no better than assuming none. In–Zn and In–Ga–Zn oxides read 0.45 to 0.75, and no oxide of Hf or Zr could be checked. Other temperatures are nearly unchecked, and the cold values can be much lower still, as Si₃N₄'s was at 100 K.", "at_300_k_w_per_m_k": 0.762, "along_x_y_and_z_at_300_k_w_per_m_k": [0.84, 0.725, 0.721], "by_temperature_w_per_m_k": {"100 K": 0.409, "150 K": 0.547, "200 K": 0.642, "250 K": 0.71, "300 K": 0.762, "400 K": 0.834, "500 K": 0.879, "600 K": 0.909}}, "dielectric_response": {"method": "Perturbation theory in r²SCAN+rVV10 by our DFT code, on a shifted 2×2×2 mesh, with the ions' part from the harmonic modes at Γ. One soft mode can dominate that part in a cell.", "known_error": "These weren't themselves checked against measurements. In 356 oxide cells both constants were a median 2% above those of a method in VASP, whose static constant erred by about 25% against measured oxides. That one was 1.6 to 1.8 times too high for five of nine films with much La or Zr, and only 0.4 to 0.6 of the four highest measured constants, those of Nb₂O₅, SrTa₂O₆, LaLuO₃ and a bismuth borate.", "electronic_dielectric_constant": 2.55, "static_dielectric_constant": 5.97, "mean_born_charges_e": {"O": -1.77, "P": 3.28, "Si": 3.37, "Zr": 4.42}}, "run_times": ["r²SCAN+rVV10 relaxation, perturbation theory with a field and Allen–Feldman sums in our DFT code (100 atoms): 521 s on 16 vCPUs (AMD EPYC)."]}